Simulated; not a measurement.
{"film": "amorphous Ga–Zn oxide (Ga:Zn = 1:2)", "defect": "one H in an oxygen vacancy", "series": "Single H atoms in oxygen vacancies in amorphous Ga–Zn oxide (Ga:Zn = 1:2), from site to site", "method": "Plane-wave PAW DFT in our DFT code, at the one k-point (¼, ¼, ¼) and at the film's own fixed lattice. r²SCAN found the structures, with the middle of a smooth cutoff at 330 eV in the searches and then at 540 eV. HSE06, DD-PBE0 and HISS are single points at those structures, at 510 eV. DD-PBE0 has 1/ε∞ = 0.302 of exact exchange, by the film's calculated ε∞, and HISS is a double range-separated hybrid. An even number of electrons was relaxed without spin, and then tested for a lower magnetic state in r²SCAN, but in the hybrids only at saddles with a narrow gap. \"HSE06, relaxed\" is no single point, but has each structure converged again in HSE06. At each charge DFT relaxed starting structures about the site, and for a full shell that stayed there a learned potential proposed more. The lowest form at the site was taken, which needn't be the lowest in the cell. Where hops were searched, it then settled, step by step, into any lower minimum that it reaches with its electrons kept, either over less than 0.2 eV or, if that minimum is no hop away, by a way no higher than its lowest hop. Values are for the settled form unless they say otherwise. Only forms with the H on metal were searched, and a hydroxyl beside trapped electrons may lie lower. Further electrons count as the defect's if a metal within 4.2 Å of the H has a good share of them, so their trap may be a new bond beside it. Some starts at −1 moved metals or an O by 1 to 3 Å to make room for one, and how fast such a form arises is unknown. The learned potential followed up only the first round of those starts, and only where that gave a new or lower form. A formation energy has the Fermi level at the conduction edge, counts O from ½O₂ and H from ½H₂ at rest, and has Kumagai and Oba's correction for a charge's images. A level (q/q′) is the Fermi level at which those charges tie. Levels are counted from the same method's conduction edge in the perfect cell, with its atoms at rest, so a negative one is in the gap and a positive one in the band. That edge is at Γ, from a 2×2×2 mesh. Electrons that spread over more than a quarter of the atoms are the band's, and give no value. Atoms' shares and charges, lengths and harmonic wavenumbers are r²SCAN's. A free energy adds the ideal gas and three modes for each atom that comes or goes, and no other change in the film's vibrations or edges. To see whether the glass itself had relaxed, each full shell's form was undone, with any missing O put back in the best of up to 25 holes. A form one hop away wasn't, and may include such a gain. It's the end of one of the lowest few hops, and others may end lower. In, Ga and Zn count as bonded to O within 2.65, 2.35 and 2.5 Å, and to H within 2.45, 2.2 and 2.25. A bond to O is broken or made if it passes that by 0.15 Å on both sides. Coordinates are in Å from the O, the vacant site, the H or the middle of two H.", "film's_making": "The film is modelled by 7 cubic, periodic and stoichiometric cells of 156 atoms, with no surface and no hydrogen of their own. A learned potential cooled each from a melt, at 30 K/ps from 1,900 to 700 K, at no pressure. Most compositions were cooled more slowly, but those like this one then tend to crystallise. 1 more of this film's cells was dropped for beginning to crystallise. r²SCAN relaxed the cells to zero pressure, though a cube keeps a shear stress of about 1 GPa, and aged them: it put a vacancy (neutral, and +2) or a proton at each O, or a hydride beside each metal atom, relaxed, undid that and relaxed again, and kept any form that was over 0.04 eV lower with no O–O or metal–metal bond. A wider search can still find lower ones. A sputtered or ALD film isn't made so, and its structure may differ.", "known_errors": "At 34 sites r²SCAN's search was repeated with twice the effort and another seed. Of their 60 forms, 49 kept their energy within 0.05 eV. Seven came out lower, by up to 0.4 eV (about 30% of r²SCAN's gap), and four higher, by up to 0.75. Forms in five compositions were relaxed again in cells eight times as large, in r²SCAN at the lower cutoff and with no new search. Some bare vacancies then gave their electrons to the band, and fell by 0.4 to 1.5 eV (30% of r²SCAN's gap or more), so the small cell can hold forms that a film wouldn't. They were all three neutral ones whose filled level lay within 0.3 eV of the conduction edge, three of 13 from there to 0.7, and seven of nine at +1 within 0.6, but none of 13 deeper forms. With electrons kept at the defect, 39 levels moved by 0.05 eV (root mean square; 4% of that gap), and 81 formation energies by 0.06, but 20 others, in which more than five atoms move over 0.5 Å, by 0.18 (15%). At the same structures, 16 r²SCAN levels differed in VASP by 0.04 eV, and 40 formation energies by 0.07 (root mean squares; 3 and 5% of the gap). From each method's conduction edge, 29 levels lay on average 0.57 eV higher in r²SCAN than in the RPA with G₀W₀'s edge, and 0.40 higher in HSE06 (19 and 14% of G₀W₀'s gap). DD-PBE0's and HISS's differed from the RPA's by 2 and 5% of it (root mean squares), though their gaps are 17% wider. Those tests were made before starts that rearrange the film were added at −1. With about twice the starts, that form's energy then stayed within 0.05 eV at 11 of 16 sites, fell at two, by up to 0.7 eV (about half of r²SCAN's gap), and rose at three, by up to 0.5. In cells eight times as large, 20 forms with two electrons trapped beside one H were relaxed again too. Five of the nine whose filled level lay over r²SCAN's conduction edge or within 0.3 eV of it gave them to the band, but none of 11 deeper ones. With their electrons kept, their levels moved by 0.05 eV (root mean square; 3% of r²SCAN's gap). ", "lab_check": "We found no measured thermodynamic level or formation energy of this defect in an amorphous film, so those and their trends with composition are unchecked. In crystalline ZnO, r²SCAN makes H on an O site a shallow donor, as is observed. Five of hydrogen's harmonic wavenumbers in crystalline ZnO and In₂O₃ were 5.3% from measured ones in r²SCAN (root mean square, with the stretches' anharmonicity taken out), which just misses our bar of 5%. This defect's two were 8% low and 5% high. HSE06's gap of amorphous InGaZnO₄ is 21% under measured ones, and DD-PBE0's and HISS's are 8 to 9% over.", "cell": {"atoms": "Ga24 Zn48 O84", "side_Å": 12.62, "film's_density_g/cm³": 5.14}, "site": "cell 7, site 107 (GaZn3), an O that was chosen at random, apart from its cell's others", "that_O_in_the_perfect_film": {"its_metals_(and_how_many_O_each_has)": "Ga at 1.85 Å (4 O), Zn at 2.01 Å (4 O), Zn at 2.01 Å (4 O), Zn at 2.10 Å (4 O)", "Bader_charge_e": -1.31, "electron's_potential_energy_over_the_mean_at_O_eV": -0.3, "atoms_within_3.5_Å_xyz": "O 0.00 0.00 0.00; Ga -1.57 0.30 0.94; Zn 1.66 0.98 0.55; Zn 0.92 -1.73 0.47; Zn -0.96 0.45 -1.81; O -2.63 0.52 -0.60; O 2.71 -0.84 0.63; O 1.39 0.96 2.48; O -1.51 1.99 1.73; O 0.40 -2.93 -0.84; O -2.28 -1.25 1.67; O -0.44 -0.98 -3.04; O 1.71 2.74 -0.22; O -0.03 1.76 -2.79; O 0.63 -2.45 2.26; Ga -0.71 -2.57 -2.24"}, "cell's_gap_eV": {"r²SCAN": 1.58, "HSE06": 2.79, "DD-PBE0": 4.0, "HISS": 3.7, "HSE06, relaxed": 2.82}, "calculated_static_permittivity_in_the_correction": 10.6, "charges": [{"charge": "+1", "starting_structures": "26", "hydrogen_is": "H on metal", "hydrogen": [{"nearest_O_Å": 2.816, "its_metals": "Ga at 1.64 Å (3 O), Zn at 1.94 Å (3 O)", "Bader_charge_e": -0.46}], "from_the_chosen_site_Å": 0.3, "film's_change": {"furthest_move": "Zn by 1.08 Å", "move_over_0.5_Å": "2 Zn and 4 O", "bonds_broken": "1 Zn–O", "bonds_made": "1 Ga–O and 5 Zn–O"}, "atoms_within_3.5_Å_xyz": "H 0.00 0.00 0.00; Ga -1.49 0.37 0.57; Zn 1.02 -1.62 0.29; Zn 2.06 1.13 0.33; O 1.49 1.04 2.15; O -2.23 -1.10 1.39; O 2.76 -0.71 0.29; O -2.66 0.59 -0.88; O 0.52 -2.55 -1.21; O -1.44 2.05 1.40; O 0.69 -2.34 2.03; Zn -1.81 0.57 -2.67; O 1.87 2.73 -0.63; O -0.40 -0.64 -3.33; Zn 1.38 -0.77 3.05; Zn 0.20 2.46 2.43; Ga -0.67 -2.27 -2.56", "H's_wavenumbers_cm⁻¹": [1608, 761, 674], "formation_energy_eV": {"r²SCAN": 3.6, "HSE06": 3.76, "DD-PBE0": 4.3, "HISS": 4.35, "HSE06, relaxed": 3.78}, "of_which_the_images'_correction_in_r²SCAN_eV": 0.13, "to_add_for_a_free_energy_eV": {"note": "Those two gases can't be in equilibrium together. In H₂, water sets a far lower potential for O, which wasn't calculated."}}, {"charge": "0", "starting_structures": "11, of which 5 gave electrons to the conduction band and 1 trapped their charge elsewhere in the film", "hydrogen_is": "H on metal", "hydrogen": [{"nearest_O_Å": 2.811, "its_metals": "Ga at 1.62 Å (3 O), Zn at 1.82 Å (3 O)", "Bader_charge_e": -0.44}], "trapped_electrons": {"of_the_highest_filled_level": "Zn with 3 O has 37% (and gains 0.47 e), Zn with 4 O has 5% (and gains 0.06 e)", "closest_of_those_metals": "Zn–Zn at 2.93 Å, against 4.81 in the perfect film"}, "from_the_chosen_site_Å": 0.35, "film's_change": {"furthest_move": "Zn by 3.41 Å", "move_over_0.5_Å": "6 Zn and 1 O", "bonds_broken": "6 Zn–O", "bonds_made": "7 Zn–O"}, "trapped_electrons'_Kohn–Sham_level_eV": {"r²SCAN": -0.09, "HSE06": -0.52, "DD-PBE0": -1.5, "HISS": -0.9}, "formation_energy_eV": {"r²SCAN": 4.57, "HSE06": 4.58, "DD-PBE0": 4.74, "HISS": 5.15}}, {"charge": "−1", "starting_structures": "62, of which 23 gave electrons to the conduction band, 3 went to another place or bonding and 4 trapped their charge elsewhere in the film", "hydrogen_is": "H on metal", "hydrogen": [{"nearest_O_Å": 2.703, "its_metals": "Ga at 1.62 Å (3 O), Zn at 1.94 Å (3 O)", "Bader_charge_e": -0.46}], "trapped_electrons": {"of_the_highest_filled_level": "Zn with 3 O has 26% (and gains 0.64 e), Zn with 3 O has 22% (and gains 0.57 e)", "closest_of_those_metals": "Zn–Zn at 2.44 Å, against 3.57 in the perfect film"}, "from_the_chosen_site_Å": 0.47, "film's_change": {"furthest_move": "Zn by 2.44 Å", "move_over_0.5_Å": "5 Zn and 3 O", "bonds_broken": "4 Zn–O", "bonds_made": "5 Zn–O"}, "atoms_within_3.5_Å_xyz": "H 0.00 0.00 0.00; Ga -1.45 0.55 0.49; Zn 1.05 -1.62 0.16; Zn 2.10 0.93 -0.31; O 1.78 1.15 1.68; O -2.20 -0.97 1.31; O 0.48 -2.47 -1.34; O -1.25 2.25 1.28; O -2.66 0.74 -0.87; O 0.69 -2.24 1.94; O 2.87 -0.99 0.31; Zn 1.40 -0.52 2.75; Zn 0.67 2.78 1.50; Zn 1.59 0.81 -2.70; Ga -0.59 -1.99 -2.75", "H's_wavenumbers_cm⁻¹": [1636, 750, 644], "trapped_electrons'_Kohn–Sham_level_eV": {"r²SCAN": -0.87, "HSE06": -1.57, "DD-PBE0": -2.63, "HISS": -2.12, "HSE06, relaxed": -1.57}, "formation_energy_eV": {"r²SCAN": 4.24, "HSE06": 3.83, "DD-PBE0": 3.42, "HISS": 3.86, "HSE06, relaxed": 3.81}, "of_which_the_images'_correction_in_r²SCAN_eV": 0.05, "to_add_for_a_free_energy_eV": {"note": "Those two gases can't be in equilibrium together. In H₂, water sets a far lower potential for O, which wasn't calculated."}}], "level_(+1/−1)_from_the_conduction_edge_eV": {"r²SCAN": 0.32, "HSE06": 0.04, "DD-PBE0": -0.44, "HISS": -0.24, "HSE06, relaxed": 0.02}, "stable_charge_at_the_conduction_edge,_before_any_hop": {"r²SCAN": "+1", "HSE06": "+1", "DD-PBE0": "−1", "HISS": "−1", "HSE06, relaxed": "+1"}, "those_methods_agree_on_it": false, "notes": ["At charge +1, the film doesn't go back once the defect is undone, but in r²SCAN stays 0.06 eV over where it began.", "At charge 0, in r²SCAN and HSE06, the highest filled level lies over the conduction edge or within 0.6 eV of it, so in a larger cell the band may take its electrons.", "At charge 0, relaxing in HSE06 led to another structure, with a move of 1.0 Å, so that has no value."], "note_on_the_runs": "A run of rough relaxations has up to four, with the time of all and the steps of the longest.", "run_times": ["rough r²SCAN relaxations of a search, in our DFT code, 51 runs (156 atoms): 66 to 2,719 s each on 4 vCPUs (AMD EPYC, Intel Xeon).", "relaxations with a learned potential, and not DFT, 2 runs (156 atoms): 3 to 5 s each on one shared H100.", "r²SCAN relaxation and single point, in our DFT code, 4 runs (156 atoms): 169 to 578 s each on 8 vCPUs (AMD EPYC, Intel Xeon).", "single points in HSE06, DD-PBE0, HISS, with the search for lower states, in our DFT code, 3 runs (156 atoms): 38 to 73 s each on one H100.", "HSE06 relaxation and single point, in our DFT code, 3 runs (156 atoms): 25 to 53 s each on one H100.", "r²SCAN force constants by finite differences, in our DFT code, 3 runs (156 atoms): 426 to 570 s each on 8 vCPUs (Intel Xeon).", "the molecule O₂ in each method, in our DFT code (2 atoms): 43 s on one H200.", "the molecule H₂ in each method, in our DFT code (2 atoms): 42 s on one H200.", "rough r²SCAN relaxations of a search, in our DFT code (156 atoms): 7 s on one H200.", "r²SCAN relaxation and single point, in our DFT code (156 atoms): 10 s on one H200.", "single points in HSE06, DD-PBE0, HISS, with the search for lower states, in our DFT code (156 atoms): 34 s on one H200.", "HSE06 relaxation and single point, in our DFT code (156 atoms): 20 s on one H200.", "single points in r²SCAN, HSE06, DD-PBE0, HISS, with the search for lower states, in our DFT code (156 atoms): 102 s on one H200.", "single points in HSE06, with the search for lower states, in our DFT code (156 atoms): 30 s on one H200."]}